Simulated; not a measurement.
{"formula": "SnGeO3", "space_group": "P2_1/c", "property": "surface energy and band edges", "of": {"face": "(1 1 0)", "termination": "Sn, with 2 O at 0.94 Å beneath it as cut"}, "method": {"name": "r²SCAN+rVV10 on a slab, with HSE06 for the band edges that are marked so", "program": "dft", "known_error": "In our tests on ten faces, ionisation energies were on average 0.4 eV off in HSE06 and 0.8 in r²SCAN, and up to 1.1 and 1.7 too low (MgO), and seven faces' affinities 0.3 and 0.4 eV off on average, and up to 0.9 and 1.2; the surface energy is untested."}, "notes": ["Layers, chains or molecules can stay where the learned potential left them, with forces under the limit, so the outer atoms' moves are unsure.", "The cut breaks 6.1 Sn–O (2.17 to 2.45 Å) bonds per nm², for the two new faces together.", "The slab is bare and stoichiometric. A learned potential (PET-OMat) chose its cut and starting positions, from which r²SCAN+rVV10 relaxed it, with its middle held. A reconstruction may have been missed.", "The values leave out spin–orbit coupling.", "The remaining notes are on the crystal's structure and ground state.", "The gap in r²SCAN+rVV10 is typically 20 to 30% too narrow, by our tests."], "caution": "The crystal's structure or ground state is in some doubt; see the notes after the results.", "values": {"surface_energy_J_per_m2": 0.33, "ionisation_energy_eV": 5.05, "electron_affinity_eV": 2.86, "ionisation_energy_hse06_eV": 5.32, "electron_affinity_hse06_eV": 2.46, "gap_at_face_eV": 2.19, "tensile_surface_stress_averaged_over_directions_N_per_m": 0.3, "outer_atoms_move_out_from_slab_middle_A": {"Sn": -0.54}}, "structure": {"cell": {"a": 6.874, "b": 9.084, "c": 5.8, "beta": 104.42}, "sites": [["Sn", "4e", 0.1307, 0.0793, 0.2857], ["Ge", "4e", 0.2852, 0.7367, 0.5172], ["O", "4e", 0.1024, 0.6236, 0.9642], ["O", "4e", 0.1573, 0.5687, 0.4745], ["O", "4e", 0.435, 0.7427, 0.8121]], "relaxed_in": "r²SCAN+rVV10", "starting_structure": "a calculated one from the Alexandria database", "slab": {"atoms": 60, "thickness_A": 16.1, "surface_cell": {"a": 5.8, "b": 11.39, "gamma": 98.6}}}, "ground_state": {"method": "r²SCAN+rVV10", "program": "dft", "energy_above_hull_meV_per_atom": 128, "magnetic_order": "none"}, "notes_on_the_results": {"notes": ["The remaining notes are on the crystal's structure and ground state.", "Another structure of this formula, one from OQMD in space group R-3, lies 106 meV per atom below the crystal."]}, "run_times": {"this_property": ["The learned potential PET-OMat, first guess at the structure, which DFT may not use (20 atoms): 9 s on 4 vCPUs (AMD EPYC).", "The learned potential PET-OMat, screening and relaxations of candidate slabs, 3 runs (at most 128 atoms): from 2.4 min (1 face) to 9.0 min (16 faces) on 16 vCPUs, summing to 14 min.", "r²SCAN+rVV10 relaxation in a fixed cell, 6 runs (cell with vacuum): from 11 s (40 atoms, 6 k-points, 5 steps) to 3.2 min (120 atoms, 3 k-points, 7 steps) on 16 vCPUs, summing to 5.8 min.", "r²SCAN+rVV10 single point, 10 runs: from 10 s (40 atoms, 6 k-points, cell with vacuum) to 62 s (60 atoms, 8 k-points, cell with vacuum) on 16 vCPUs, summing to 4.5 min.", "r²SCAN+rVV10 single point, 2 runs (20 atoms): 26 s (48 k-points) and 28 s (40 k-points) on 4 vCPUs (Intel Xeon).", "r²SCAN+rVV10 single point with band energies, 3 runs (cell with vacuum): from 70 s (60 atoms, 12 k-points, bands at 18 k-points) to 98 s (120 atoms, 8 k-points, bands at 14 k-points) on 16 vCPUs, summing to 4.3 min.", "r²SCAN+rVV10 single point with band energies, 2 runs (20 atoms, bands at 1 k-point): 21 s (24 k-points) and 26 s (36 k-points) on 4 vCPUs (Intel Xeon).", "HSE06 single point with band energies (20 atoms, 36 k-points, bands at 1 k-point): 33 s on 16 vCPUs (AMD EPYC).", "HSE06 single point, 3 runs (cell with vacuum): from 2.2 min to 2.5 min (both of those: 40 atoms, 6 k-points) on 16 vCPUs, summing to 7.1 min.", "Together these used 9.9 vCPU-hours.", "These runs were for 3 cuts of its faces together."]}}